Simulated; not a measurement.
{"material": "amorphous SiO₂/largely crystalline HfO₂ with an oxide layer of 75% Ra and 25% Ta", "family": "dipole layers between amorphous silica and largely crystalline hafnia", "design": {"dopant": "Ra", "codopant": "Ta", "share": 25}, "added_cations_1e14_per_cm2": {"Ra": 5.44, "Ta": 1.81}, "method": "Learned potentials made this structure. NEP89 quenched the two films, and PET-MAD relaxed them, and then, with every mass set to 25 u, melted the middle of the stack at 5000 K, held it at 3200 K for 4.5 ps, cooled it to 1400 K in 9 ps and then to 100 K, and relaxed it. r²SCAN at 500 eV (PAW, Γ point, dipole correction) then relaxed it for up to 12 steps, towards 0.12 eV/Å. Atoms tagged 0 stayed where the potentials put them, and those tagged 2 moved as one body. The undoped stacks' and crystalline oxides' values were calculated beforehand in the DFT code, with the same PAW files. A threshold shift is the vacuum step of a blank, which is the same stack with a layer of HfO₂, less this stack's.", "check_against_measurements": "This method missed its check: for six elements, differences between mean shifts were 0.32 V off, where 0.25 was allowed and predicting no change gives 0.44. That supports a large change's direction, and not its size. The other quantities are unchecked. No measured shift was compared for Ra.", "limits": "There is no silicon channel, gate metal or fixed charge, and the layer was put at the interface by hand. The potentials have no explicit long-range electrostatics. PET-MAD's energies favour large dipoles more than r²SCAN's do, so it probably exaggerates differences between layers. The slab's free faces can set its gap. The melt's height is fixed by an assumed volume for each oxide, which the added thickness mostly repeats.", "note": "This is one small glass. Its step scatters from glass to glass by 0.6 to 1.2 V, depending on the layer, so only the mean of many is a prediction. A state's shares are as the DFT code divides it among the atoms, and another division would give other shares.", "zero_of_the_shifts": "The blank only adds HfO₂ to HfO₂, which should shift nothing, yet its vacuum step lies 0.26 ± 0.05 V from that of the stack with no layer, for an unknown cause. So the zero of these shifts is unsure by about that much, and those from the blank were mostly more negative than the measured ones.", "threshold_shift_of_all_cells_V": {"mean": -0.951, "standard_error": 0.089, "cells": 128, "mean_from_the_stack_with_no_layer": -0.686}, "r2SCAN": {"vacuum_step_hafnia_less_silica_eV": -1.173, "slab_gap_eV": 3.765, "highest_filled_state_shares": {"O": 0.92, "Si": 0.02, "Hf": 0.02, "Ra": 0.04, "Ta": 0.0}, "lowest_empty_state_shares": {"O": 0.4, "Si": 0.0, "Hf": 0.59, "Ra": 0.01, "Ta": 0.0}, "threshold_shift_V": 0.119, "largest_force_left_eV_per_angstrom": 0.091, "dopants": {"Ra": {"effective_coordination_number": 6.08, "oxygen_bond_angstrom": 2.747, "share_of_its_oxygens_on_Si": 0.22, "share_of_its_oxygens_on_Hf": 0.75}, "Ta": {"effective_coordination_number": 4.67, "oxygen_bond_angstrom": 1.914, "share_of_its_oxygens_on_Si": 0.1, "share_of_its_oxygens_on_Hf": 0.7}}, "Si_O_Si_bridges": 46, "oxygens_on_one_Si": 4, "O_O_bonds": 0}, "structure_from_the_learned_potentials": {"cell_angstrom": [10.5, 10.5, 30.0], "elements": "O Si O O O Si Si Si Si O O Si O O Si O O Si O O O Si O O O O O Si Si Si O O O O O Si O Si O Si O O O Si Si O O O Si Si O O Si O Si O O O O O O Si O O Si O O O O O O Si Hf O O Hf O Hf O Hf O O Hf O Hf O O O O O Hf Hf Hf O O Hf O O O Hf O Hf O Hf O O O O Hf Hf Hf Hf O Hf O O O Hf O O O O O Hf O Hf O O O O Hf O O O O Hf O O O O O Hf O O Ra O O O O O Ta O Ra Ra O Ra O O Ra Ta O O Ra", "tags": "0001011010000111101011011110001101000101110000011001111010000110010101112222112111222211111122212211222211112211122221122121221111122111212222111111111111111111111", "positions_angstrom": [[9.705, 2.914, 5.251], [5.353, 4.503, 6.662], [2.316, 9.972, 5.776], [6.351, 3.376, 10.292], [0.91, 6.389, 7.592], [0.143, 6.567, 10.944], [5.118, 9.77, 11.566], [0.956, 6.766, 5.992], [1.814, 7.133, 12.932], [6.154, 0.969, 7.857], [7.594, 1.298, 5.689], [10.492, 2.656, 8.401], [0.578, 3.699, 7.306], [7.792, 8.746, 10.343], [4.897, 3.522, 9.579], [4.01, 4.634, 14.568], [2.113, 9.976, 10.235], [9.18, 1.547, 6.028], [5.273, 10.057, 9.978], [6.654, 5.392, 6.283], [2.101, 3.261, 11.797], [2.368, 10.012, 11.855], [1.204, 1.643, 8.779], [1.142, 0.427, 12.468], [7.803, 8.172, 12.978], [6.543, 10.372, 12.128], [0.238, 4.998, 11.454], [7.882, 5.614, 7.288], [3.874, 9.891, 6.312], [2.011, 6.292, 8.777], [0.254, 7.308, 12.378], [6.862, 6.191, 10.244], [5.508, 2.968, 6.145], [1.799, 6.62, 14.451], [10.183, 0.298, 5.678], [0.75, 9.684, 6.241], [4.953, 0.424, 5.61], [7.911, 7.306, 9.592], [9.308, 1.839, 7.626], [2.621, 4.563, 11.096], [10.185, 0.257, 10.214], [2.153, 4.853, 9.516], [0.666, 5.363, 5.169], [6.073, 1.426, 6.292], [3.725, 6.947, 6.475], [9.153, 5.271, 6.443], [5.13, 4.514, 8.283], [1.341, 7.147, 10.009], [9.793, 3.701, 11.216], [10.303, 4.247, 5.985], [4.221, 5.457, 6.017], [9.875, 3.336, 9.677], [0.999, 0.092, 9.212], [9.068, 10.254, 12.426], [7.353, 4.604, 10.078], [3.804, 10.355, 7.877], [9.905, 2.318, 12.079], [2.442, 7.147, 5.539], [4.506, 8.368, 6.238], [0.769, 9.697, 7.875], [0.193, 8.203, 5.775], [7.779, 9.361, 11.876], [5.016, 8.233, 11.825], [7.91, 7.113, 7.939], [4.909, 0.551, 8.826], [2.39, 8.606, 12.648], [7.689, 4.542, 8.509], [4.33, 2.032, 9.328], [3.37, 6.848, 8.071], [3.834, 0.154, 12.113], [9.333, 6.727, 10.072], [10.198, 0.722, 11.763], [0.928, 6.488, 24.392], [0.92, 2.486, 22.824], [0.928, 5.011, 23.008], [4.426, 1.234, 24.405], [9.521, 9.242, 21.232], [1.397, 6.729, 20.724], [2.678, 5.337, 24.824], [0.815, 3.097, 20.476], [6.443, 3.727, 21.121], [6.216, 1.217, 20.819], [6.176, 3.897, 23.298], [6.178, 0.085, 24.831], [0.925, 1.23, 24.404], [7.924, 10.264, 23.01], [5.197, 0.684, 17.599], [4.286, 5.73, 17.295], [3.464, 3.108, 16.863], [9.097, 6.666, 20.31], [8.475, 0.245, 17.545], [4.581, 2.597, 20.721], [7.927, 6.486, 24.395], [4.423, 7.734, 22.817], [0.926, 10.266, 23.003], [8.741, 8.676, 14.7], [2.675, 2.527, 24.779], [7.922, 2.487, 22.819], [2.707, 8.404, 21.244], [8.078, 2.101, 20.683], [6.179, 7.777, 24.772], [7.926, 1.235, 24.403], [4.427, 10.262, 23.016], [2.676, 3.895, 23.303], [9.954, 1.538, 20.416], [3.242, 6.075, 20.053], [2.704, 3.445, 21.217], [4.226, 4.409, 10.776], [6.176, 9.149, 23.3], [9.675, 9.151, 23.289], [5.568, 10.365, 19.449], [2.876, 4.53, 18.399], [1.816, 5.273, 16.785], [4.427, 6.482, 24.4], [2.67, 7.78, 24.77], [9.669, 2.531, 24.78], [7.922, 7.737, 22.81], [3.248, 1.329, 17.654], [0.94, 7.706, 19.251], [9.677, 5.342, 24.822], [4.426, 5.01, 23.009], [7.793, 1.792, 18.671], [9.677, 7.782, 24.76], [4.51, 7.517, 20.688], [4.423, 2.483, 22.819], [2.675, 9.148, 23.295], [0.993, 4.924, 19.635], [4.553, 8.684, 19.1], [1.809, 2.525, 18.813], [3.81, 0.961, 19.787], [7.954, 8.292, 20.645], [9.678, 0.087, 24.82], [6.177, 5.335, 24.823], [9.314, 3.869, 21.053], [2.131, 10.08, 17.682], [7.737, 5.198, 20.286], [2.672, 0.085, 24.823], [6.077, 9.068, 21.195], [7.926, 5.014, 23.007], [0.929, 7.736, 22.806], [6.173, 2.528, 24.774], [9.674, 3.899, 23.303], [6.387, 6.658, 20.406], [7.454, 9.447, 18.925], [1.809, 3.045, 14.305], [8.27, 7.133, 15.657], [0.187, 9.095, 15.089], [4.606, 3.661, 19.098], [2.191, 0.97, 15.72], [7.77, 4.91, 18.409], [0.766, 10.374, 16.352], [4.392, 7.361, 15.045], [1.2, 10.139, 20.05], [6.173, 3.418, 16.944], [7.717, 9.921, 15.878], [10.037, 6.39, 17.541], [9.927, 1.214, 16.393], [10.042, 9.603, 17.802], [5.954, 7.875, 16.939], [3.322, 5.959, 15.608], [2.618, 5.963, 12.062], [8.321, 4.366, 11.371], [5.641, 6.158, 12.819]]}, "structure_after_r2SCAN": {"cell_angstrom": [10.5, 10.5, 30.0], "elements": "O Si O O O Si Si Si Si O O Si O O Si O O Si O O O Si O O O O O Si Si Si O O O O O Si O Si O Si O O O Si Si O O O Si Si O O Si O Si O O O O O O Si O O Si O O O O O O Si Hf O O Hf O Hf O Hf O O Hf O Hf O O O O O Hf Hf Hf O O Hf O O O Hf O Hf O Hf O O O O Hf Hf Hf Hf O Hf O O O Hf O O O O O Hf O Hf O O O O Hf O O O O Hf O O O O O Hf O O Ra O O O O O Ta O Ra Ra O Ra O O Ra Ta O O Ra", "tags": "0001011010000111101011011110001101000101110000011001111010000110010101112222112111222211111122212211222211112211122221122121221111122111212222111111111111111111111", "positions_angstrom": [[9.705, 2.914, 5.251], [5.353, 4.503, 6.662], [2.316, 9.972, 5.776], [6.352, 3.362, 10.27], [0.91, 6.389, 7.592], [0.155, 6.549, 10.986], [5.092, 9.693, 11.566], [0.956, 6.766, 5.992], [1.905, 7.014, 12.998], [6.154, 0.969, 7.857], [7.594, 1.298, 5.689], [10.492, 2.656, 8.401], [0.578, 3.699, 7.306], [7.727, 8.771, 10.273], [4.892, 3.504, 9.572], [4.182, 4.331, 14.319], [2.115, 9.94, 10.215], [9.18, 1.547, 6.028], [5.298, 10.123, 10.011], [6.654, 5.392, 6.283], [1.966, 3.198, 11.693], [2.356, 9.913, 11.842], [1.204, 1.643, 8.779], [1.115, 0.321, 12.449], [7.87, 7.95, 12.777], [6.504, 10.222, 12.221], [0.214, 4.978, 11.427], [7.882, 5.614, 7.288], [3.874, 9.891, 6.312], [2.011, 6.292, 8.777], [0.284, 7.186, 12.497], [6.896, 6.16, 10.227], [5.508, 2.968, 6.145], [2.107, 6.442, 14.481], [10.183, 0.298, 5.678], [0.75, 9.684, 6.241], [4.953, 0.424, 5.61], [7.912, 7.309, 9.596], [9.308, 1.839, 7.626], [2.578, 4.502, 11.069], [10.182, 0.235, 10.186], [2.146, 4.843, 9.483], [0.666, 5.363, 5.169], [6.073, 1.426, 6.292], [3.725, 6.947, 6.475], [9.153, 5.271, 6.443], [5.13, 4.514, 8.283], [1.339, 7.132, 10.027], [9.826, 3.643, 11.233], [10.303, 4.247, 5.985], [4.221, 5.457, 6.017], [9.867, 3.308, 9.68], [1.005, 0.089, 9.214], [9.052, 10.163, 12.369], [7.379, 4.574, 10.081], [3.804, 10.355, 7.877], [9.859, 2.241, 12.08], [2.442, 7.147, 5.539], [4.506, 8.368, 6.238], [0.769, 9.697, 7.875], [0.193, 8.203, 5.775], [7.756, 9.269, 11.859], [4.957, 8.148, 11.695], [7.91, 7.113, 7.939], [4.909, 0.551, 8.826], [2.393, 8.5, 12.609], [7.689, 4.542, 8.509], [4.312, 2.03, 9.284], [3.37, 6.848, 8.071], [3.808, 0.074, 12.13], [9.341, 6.803, 10.139], [10.175, 0.654, 11.75], [1.331, 5.571, 24.201], [1.323, 1.568, 22.632], [1.331, 4.094, 22.817], [4.829, 0.317, 24.213], [9.933, 8.348, 21.054], [1.831, 5.907, 20.511], [3.081, 4.42, 24.633], [1.204, 2.297, 20.232], [6.854, 2.873, 20.902], [6.598, 0.363, 20.594], [6.578, 2.98, 23.107], [6.581, -0.832, 24.639], [1.327, 0.314, 24.212], [8.327, 9.347, 22.818], [5.58, -0.031, 17.371], [4.64, 4.995, 17.126], [3.835, 2.405, 16.607], [9.448, 5.838, 20.021], [8.868, -0.538, 17.351], [4.973, 1.755, 20.505], [8.329, 5.57, 24.203], [4.826, 6.817, 22.625], [1.329, 9.349, 22.811], [9.143, 8.003, 14.354], [3.078, 1.61, 24.587], [8.324, 1.57, 22.627], [3.126, 7.568, 21.059], [8.455, 1.258, 20.472], [6.582, 6.86, 24.58], [8.328, 0.318, 24.211], [4.83, 9.345, 22.824], [3.079, 2.978, 23.111], [10.338, 0.732, 20.179], [3.672, 5.246, 19.857], [3.088, 2.562, 21.031], [4.184, 4.315, 10.781], [6.579, 8.232, 23.108], [10.078, 8.234, 23.097], [5.952, 9.572, 19.154], [3.278, 3.776, 18.145], [2.163, 4.595, 16.595], [4.83, 5.564, 24.208], [3.073, 6.863, 24.578], [10.071, 1.614, 24.589], [8.325, 6.82, 22.618], [3.629, 0.603, 17.415], [1.39, 6.886, 19.051], [10.08, 4.425, 24.631], [4.828, 4.093, 22.818], [8.125, 1.008, 18.477], [10.079, 6.865, 24.568], [4.923, 6.717, 20.458], [4.826, 1.566, 22.628], [3.078, 8.231, 23.103], [1.405, 4.124, 19.436], [5.008, 7.85, 18.853], [2.192, 1.735, 18.584], [4.202, 0.137, 19.569], [8.345, 7.454, 20.454], [10.08, -0.83, 24.629], [6.579, 4.418, 24.631], [9.682, 3.044, 20.816], [2.523, 9.383, 17.436], [8.117, 4.356, 19.978], [3.074, -0.832, 24.632], [6.467, 8.211, 21.016], [8.328, 4.097, 22.816], [1.331, 6.819, 22.614], [6.576, 1.611, 24.582], [10.077, 2.982, 23.112], [6.774, 5.812, 20.174], [7.871, 8.633, 18.743], [2.106, 2.58, 14.261], [8.791, 6.354, 15.148], [0.526, 8.613, 14.794], [4.961, 2.8, 18.879], [2.522, 0.37, 15.515], [8.096, 4.212, 18.088], [1.13, 9.751, 16.15], [4.822, 6.912, 15.164], [1.62, 9.342, 19.844], [6.513, 2.603, 16.68], [8.16, 9.086, 15.717], [10.431, 5.751, 17.29], [10.274, 0.573, 16.306], [10.453, 8.85, 17.577], [6.68, 6.741, 16.95], [3.629, 5.55, 15.531], [2.607, 5.883, 12.02], [8.336, 4.306, 11.372], [5.703, 6.042, 12.728]]}, "run_times": ["melt and quench of 2 cells with the learned potential PET-MAD, 64 runs (163 atoms): 2,093 to 5,482 s each on 4 vCPUs (AMD EPYC, Intel Xeon).", "r²SCAN relaxation, 128 runs (163 atoms): 359 to 2,235 s each on 16 vCPUs (AMD EPYC, Intel Xeon).", "HSE06 single point, 4 runs (163 atoms): 521 to 1,198 s each on 16 vCPUs (AMD EPYC, Intel Xeon)."]}